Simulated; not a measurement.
{"material": "amorphous Fe₅₆B₁₆Si₁₆P₁₂", "nominal_atomic_percent": {"B": 16.0, "Fe": 56.0, "P": 12.0, "Si": 16.0}, "how_its_cells_were_made": "The learned potential PET-OMat-S 1.0 cooled 4 melts of about 100 atoms (starting temperature 2200 to 2400 K) at 60 to 67 K/ps, with its pressure corrected to DFT's, to 45% of their starting temperature, and then to 300 K in a few ps. VASP, in r²SCAN at one k-point, with collinear spin from a ferromagnetic start, then relaxed each glass's atoms and volume at 0 K. So fast a quench leaves more disorder than a real glass has, and the composition may really crystallise or unmix.", "cell": "Number 2 of 4. One cell's values scatter about the glass's.", "atoms_in_the_cell": {"B": 16, "Fe": 56, "P": 12, "Si": 16}, "structure": {"method": "A learned potential's quench, relaxed in r²SCAN by VASP.", "cubic_cell_side_angstrom": 10.283, "positions_angstrom": {"B": [[9.89, 2.75, 4.32], [9.57, 1.35, 3.39], [0.28, 2.11, 7.43], [4.19, 4.85, 8.75], [6.35, 9.25, 3.59], [0.71, 9.07, 0.89], [5.34, 10.12, 0.25], [9.5, 5.09, 6.3], [6.64, 3.41, 6.52], [8.2, 1.82, 4.35], [7.62, 8.15, 3.13], [5.47, 4.81, 10.0], [10.19, 7.59, 0.58], [3.33, 1.47, 2.8], [7.39, 2.53, 7.89], [2.43, 4.55, 9.25]], "Fe": [[9.44, 4.79, 4.15], [0.55, 8.82, 6.25], [1.53, 4.23, 3.59], [9.26, 7.53, 4.29], [10.1, 3.07, 2.21], [0.72, 3.43, 5.84], [3.44, 5.85, 0.16], [6.62, 8.36, 9.62], [7.76, 1.77, 2.15], [3.89, 3.39, 0.21], [7.51, 5.99, 3.16], [7.49, 5.33, 5.67], [4.73, 8.63, 4.79], [3.77, 1.07, 0.84], [3.09, 3.26, 7.76], [7.21, 1.21, 6.05], [6.1, 0.78, 8.38], [3.34, 6.17, 4.02], [5.55, 3.33, 8.42], [7.44, 5.35, 0.4], [9.8, 5.66, 1.68], [5.13, 4.91, 6.63], [8.27, 10.04, 3.66], [4.13, 8.56, 0.65], [9.24, 2.89, 8.72], [3.45, 0.43, 4.56], [6.06, 1.03, 3.96], [5.58, 7.4, 2.92], [2.08, 10.15, 9.89], [8.88, 6.85, 9.25], [4.8, 2.46, 6.01], [0.42, 8.66, 8.97], [4.73, 6.99, 8.66], [5.37, 4.74, 1.93], [7.01, 3.01, 0.0], [6.69, 3.38, 4.27], [0.91, 6.06, 5.66], [1.46, 4.23, 0.78], [0.95, 6.13, 9.67], [4.02, 3.39, 3.88], [1.77, 7.24, 1.58], [6.44, 8.81, 7.02], [0.68, 4.37, 7.93], [1.44, 1.77, 3.72], [8.86, 7.21, 6.74], [2.18, 9.83, 2.19], [2.76, 5.9, 7.71], [6.77, 9.27, 1.58], [3.43, 0.58, 7.32], [4.71, 10.05, 2.54], [8.99, 9.43, 0.28], [0.12, 0.58, 1.72], [7.86, 4.68, 7.97], [9.92, 0.98, 5.63], [1.86, 8.19, 4.26], [8.68, 3.14, 6.09]], "P": [[4.12, 1.65, 9.05], [7.17, 0.59, 0.15], [1.21, 0.27, 7.65], [5.27, 0.16, 6.09], [3.52, 8.1, 2.78], [9.53, 4.65, 9.9], [3.15, 4.94, 2.15], [0.76, 6.39, 3.47], [0.68, 6.95, 7.62], [1.82, 1.98, 1.42], [7.94, 4.02, 2.17], [2.82, 9.07, 6.14]], "Si": [[6.79, 6.65, 7.77], [8.49, 9.39, 5.84], [8.76, 0.98, 7.73], [6.88, 7.54, 5.08], [0.35, 9.81, 3.87], [4.5, 9.28, 8.66], [5.49, 5.47, 4.3], [4.28, 7.21, 6.45], [9.3, 1.6, 0.14], [2.79, 4.55, 5.74], [2.42, 2.01, 5.83], [2.57, 7.76, 9.43], [8.4, 9.02, 8.29], [5.59, 6.75, 0.69], [8.15, 7.42, 1.24], [5.31, 2.31, 2.08]]}}, "density": {"method": "The volume that VASP's r²SCAN gave after the learned potential's quench.", "known_error": "Against 31 measured amorphous metals it was 3% high on average, and its root-mean-square error in a change was 9%.", "g_per_cm3": 6.29}}